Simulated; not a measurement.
{"formula": "Hf2GeSi", "space_group": "Amm2", "property": "Bader charges", "method": {"name": "r²SCAN, with Bader's analysis of the density", "program": "our DFT code", "known_error": "In our tests on over 100 crystals, our DFT code's and VASP's mean charges of an element differed by 0.01 e in the median, and by about 0.3 e at most, in perchlorates, where our DFT code's match a calculation with all the electrons."}, "notes": ["A Bader charge is not an oxidation state: in a salt it's usually smaller, and in an alloy it also counts how the atoms share the space.", "Our own script averages the atoms' charges, and gives any maximum of the density on a bond between two like atoms of a non-metal or metalloid to those atoms.", "Electrons between the atoms, as in an electride, count as an atom's unless the density has a maximum there.", "The values leave out spin–orbit coupling."], "values": {"mean_charges_e": {"Hf": 1.36, "Ge": -1.43, "Si": -1.28}, "mean_basin_volumes_Å3": {"Hf": 14.9, "Ge": 20.4, "Si": 19.6}}, "structure": {"cell": {"a": 3.775, "b": 3.73, "c": 9.91}, "sites": [["Hf", "2a", 0, 0, 0], ["Hf", "2b", 0.5, 0, 0.2906], ["Ge", "2a", 0, 0, 0.7267], ["Si", "2b", 0.5, 0, 0.5596]], "relaxed_in": "r²SCAN", "starting_structure": "a calculated one from the Alexandria database"}, "ground_state": {"method": "r²SCAN", "program": "our DFT code", "energy_above_hull_meV_per_atom": 27, "magnetic_order": "none"}, "notes_on_the_results": {"notes": ["The remaining notes are on the crystal's structure and ground state.", "The crystal lies 27 meV per atom above another structure of this formula, one built by analogy with a form of Ce₂GeSi, in space group P2_1/m."]}, "run_times": {"this_property": ["Our DFT code, r²SCAN single point with Bader charges (4 atoms, 3,240 k-points): 91 s on 4 vCPUs (Intel Xeon)."]}}